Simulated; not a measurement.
{"formula": "Cu2GeSe3", "space_group": "Cc", "property": "Seebeck coefficient against doping and temperature", "of": {"carriers": "holes"}, "method": {"name": "Boltzmann equation at a constant relaxation time, on HSE06's bands with spin–orbit coupling, as our own script fitted them to its levels and r²SCAN's", "program": "The DFT code and BoltzTraP2 26.3.1", "known_error": "In our tests on five undoped semimetals at 300 K, it had the wrong sign in two, and missed the measured coefficients by 8 to 79 μV/K, while it gave another, Fe₂VAl, a false gap of about 1 eV. In later tests with the DFT code on ScAs and WSi₂, whose bands overlap by over 1 eV, it had the right signs, and missed their small coefficients by up to 7 μV/K. In our tests on 16 doped crystals with gaps under 1 eV in r²SCAN, it missed 66 measured coefficients by 20 μV/K in the median, and nine in ten by under 70."}, "notes": ["BoltzTraP2 interpolated the bands from 655 k-points that symmetry leaves distinct, and misses further points near the edges by about 2 meV.", "The undoped values hang on the gap, and the coefficient above all on the assumption that electrons and holes have the same relaxation time. At 300 K they hold only for a perfect crystal, since a real one's defects can outnumber so few carriers.", "Each mass is that of one parabolic band with as many holes and the same conductivity or Seebeck coefficient. Those are of the holes alone, and count the undoped crystal's own among them.", "The values without an axis are for grains of all orientations side by side. In so low a symmetry the axes are the conductivity's principal ones, which are found anew at each doping and temperature.", "While one sign of carrier conducts, the coefficient depends on how the relaxation time changes with energy, and not on its length. The second set of values has scattering in proportion to the density of states, which in doped crystals missed measurements by more, nearly always falling short, and sometimes had the wrong sign.", "Doping only moves the Fermi level in the static crystal's bands, which is crude at 10²¹ per cm³. Phonon drag and polarons are left out, and whether the crystal can be so doped or so heated isn't calculated.", "The remaining notes are on the crystal's structure and ground state.", "r²SCAN puts Cu's and Ag's filled d levels too high, so such a compound's gap is typically 0.6 to 1.1 eV too narrow, and can close."], "caution": "Some of these results are doubtful; see the notes after them.", "values": {"net_doping_per_cm3": [1e+18, 1e+19, 1e+20, 1e+21], "seebeck_coefficient_microvolt_per_K": {"300 K": [450, 263, 115, 40], "600 K": [455, 380, 203, 76], "900 K": [-8, 369, 262, 108]}, "seebeck_coefficient_with_scattering_by_density_of_states_microvolt_per_K": {"300 K": [348, 174, 49, 15], "600 K": [-251, 248, 110, 22], "900 K": [-235, -162, 143, 36]}, "seebeck_coefficient_by_axis_microvolt_per_K": {"best conducting": {"300 K": [448, 260, 107, 31], "600 K": [485, 365, 186, 62], "900 K": [79, 376, 242, 91]}, "second": {"300 K": [462, 275, 128, 52], "600 K": [397, 402, 225, 96], "900 K": [-111, 354, 285, 132]}, "third": {"300 K": [455, 274, 146, 48], "600 K": [382, 427, 253, 90], "900 K": [-90, 362, 307, 123]}}, "conductivity_over_relaxation_time_1e18_per_ohm_m_s": {"300 K": [0.073, 0.71, 6.7, 46], "600 K": [0.073, 0.63, 6.0, 43], "900 K": [0.34, 0.61, 5.2, 39]}, "conductivity_over_relaxation_time_by_axis_1e18_per_ohm_m_s": {"best conducting": {"300 K": [0.17, 1.6, 15, 76], "600 K": [0.15, 1.3, 12, 71], "900 K": [0.52, 1.1, 9.8, 63]}, "second": {"300 K": [0.03, 0.3, 3.1, 34], "600 K": [0.037, 0.3, 3.0, 31], "900 K": [0.25, 0.34, 2.8, 29]}, "third": {"300 K": [0.023, 0.22, 2.3, 29], "600 K": [0.033, 0.26, 2.7, 28], "900 K": [0.24, 0.33, 2.8, 25]}}, "undoped_seebeck_coefficient_microvolt_per_K": {"300 K": -422, "600 K": -183, "900 K": -95}, "undoped_seebeck_coefficient_with_scattering_by_density_of_states_microvolt_per_K": {"300 K": -694, "600 K": -336, "900 K": -221}, "undoped_seebeck_coefficient_by_axis_microvolt_per_K": {"best conducting": {"300 K": -248, "600 K": -75, "900 K": -17}, "second": {"300 K": -627, "600 K": -299, "900 K": -179}, "third": {"300 K": -580, "600 K": -276, "900 K": -161}}, "undoped_conductivity_over_relaxation_time_1e18_per_ohm_m_s": {"300 K": 0.00034, "600 K": 0.054, "900 K": 0.36}, "undoped_conductivity_over_relaxation_time_by_axis_1e18_per_ohm_m_s": {"best conducting": {"300 K": 0.00052, "600 K": 0.079, "900 K": 0.54}, "second": {"300 K": 0.00025, "600 K": 0.041, "900 K": 0.28}, "third": {"300 K": 0.00024, "600 K": 0.041, "900 K": 0.27}}, "undoped_carriers_of_each_sign_per_cm3": {"300 K": 840000000000000.0, "600 K": 1.8e+17, "900 K": 1.9e+18}, "fermi_level_below_the_valence_band_top_eV": {"300 K": [-0.06, 0.0, 0.1, 0.3], "600 K": [-0.2, -0.08, 0.06, 0.29], "900 K": [-0.3, -0.18, 0.0, 0.26]}, "conductivity_mass_in_electron_masses": {"300 K": [0.39, 0.4, 0.42, 0.61], "600 K": [0.44, 0.45, 0.47, 0.65], "900 K": [0.52, 0.53, 0.55, 0.72]}, "seebeck_mass_in_electron_masses": {"300 K": [0.72, 0.76, 0.92, 1.3], "600 K": [0.95, 0.97, 1.1, 1.3], "900 K": [1.1, 1.1, 1.2, 1.3]}, "highest_power_factor_over_relaxation_time_1e10_W_per_m_K2_s": {"300 K": 10, "600 K": 30, "900 K": 50}, "doping_at_that_power_factor_per_cm3": {"300 K": 5e+20, "600 K": 4e+20, "900 K": 5e+20}, "seebeck_coefficient_at_that_power_factor_microvolt_per_K": {"300 K": 63, "600 K": 121, "900 K": 147}, "with_a_coefficient_of_at_least_100_microvolt_per_K": {"highest_power_factor_over_relaxation_time_1e10_W_per_m_K2_s": {"300 K": 9.1}, "doping_at_that_power_factor_per_cm3": {"300 K": 1e+20}, "seebeck_coefficient_at_that_power_factor_microvolt_per_K": {"300 K": 101}}, "gap_of_these_bands_eV": 0.42}, "structure": {"cell": {"a": 6.784, "b": 11.822, "c": 6.826, "beta": 109.16}, "sites": [["Cu", "4a", 0, 0.0842, 0], ["Cu", "4a", 0.0117, 0.2521, 0.5025], ["Ge", "4a", 0.0228, 0.4129, 0.0196], ["Se", "4a", 0.3798, 0.0847, 0.1314], ["Se", "4a", 0.3851, 0.2498, 0.6321], ["Se", "4a", 0.3931, 0.4151, 0.1281]], "relaxed_in": "r²SCAN", "starting_structure": "a measured one from the Crystallography Open Database"}, "ground_state": {"method": "r²SCAN", "program": "dft", "energy_above_hull_meV_per_atom": 12, "magnetic_order": "none"}, "notes_on_the_results": {"notes": ["The bands are r²SCAN's, corrected by a fit to HSE06's own levels at 63 k-points. Near the edges the fit misses a point that is left out of it by about 26 meV, on average.", "The bands have a gap of 0.42 eV, against a gap of 0.04 eV in r²SCAN with spin–orbit coupling. HSE06 was made self-consistent on a thin k-mesh, which can widen a narrow gap by about 0.05 eV.", "Within 0.3 eV of their top, the valence bands have maxima at a point near k = (0.06, 0, −0.02) (one valley, with one spin), at Γ (one valley, with one spin, 0.02 eV lower), at a point near k = (0, 0.06, 0) (2 valleys, with one spin, 0.11 eV lower), at a point near k = (0, 0.08, 0) (2 valleys, with one spin, 0.16 eV lower) and further off at other points. Here k is in the reciprocal axes of the conventional cell. Near the valence band's top the fit misses one of HSE06's own levels by 63 meV, so a valley there may be only the fit's, and the holes' masses and coefficients may be well off. Valleys with a barrier of under 15 meV between them count as one. Where the coupling parts the spins, a valley that is named for a point may lie beside it.", "The undoped crystal's own electrons and holes change the coefficient by 10 μV/K or more up to 10¹⁸ per cm³ at 600 K and up to 10¹⁹ at 900 K, and the second set's often at heavier doping and lower temperature too. Those values, of which some even have their sign reversed, hang on the gap, and on giving electrons and holes the same relaxation time.", "The highest power factor is sought among the dopings of 10¹⁷ to 10²¹ per cm³ that give the coefficient the carriers' own sign, and leave the Fermi level within 0.5 eV of the gap. At 300 K its coefficient is under 100 μV/K in size, so the carriers' own conduction of heat would leave a poor thermoelectric."]}, "run_times": {"this_property": ["r²SCAN+SOC single point with band energies, 15 runs (12 atoms, 6×6×6 k-mesh): from 47 s (bands at 9 k-points) to 2.2 min (bands at 55 k-points) on 16 vCPUs, summing to 22 min.", "Gaussian-process model of a hybrid's correction to the bands, 5 runs: 4 to 7 s each on 4 vCPUs (AMD EPYC), summing to 25 s.", "HSE06+SOC single point with band energies, 8 runs (12 atoms, 20 k-points, light settings): from 2.2 min (bands at 6 k-points) to 3.5 min (bands at 9 k-points) on 32 vCPUs, summing to 22 min.", "BoltzTraP2, band interpolation and Boltzmann transport (12 atoms, 14 bands, 655 irreducible k-points): 32 s on 4 vCPUs (AMD EPYC).", "BoltzTraP2, band interpolation and search for valleys (12 atoms, 14 bands, 655 irreducible k-points): 29 s on 4 vCPUs (AMD EPYC).", "Together these used 18 vCPU-hours."]}}